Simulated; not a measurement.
{"step": "CH3OH* → CH2OH* + H*", "face": "tetragonal WSi₂(112)", "about": "Part of a network of reactions for the thermal atomic layer deposition of WSi2 on itself. The slab was cut from the crystal at rev-vdW-DF2's lattice (a = 3.226, c = 7.858 Å), and is 8.4 Å thick, with its lowest 57% of atoms held and Si outermost. In rev-vdW-DF2 it had the lowest surface energy of 19 endings of 9 low-index faces that aren't polar, each in its smallest cell, at chemical potentials midway between those of the film's equilibria with its two neighbouring solids. In rev-vdW-DF2's tests of this slab with Cl, CO and an adatom, a finer k-mesh than the energies' moved an energy of adsorption by up to 0.005 eV (0.3%), a wider cell (where the site was the same) by 0.04 eV (2.4%), and more held layers by 0.09 eV (5.5%), where the percentages are of those energies' mean size. Its outer atoms shift off their symmetric places, in patterns that lie within 0.02 eV a cell of one another. The film is taken to be this form of the crystal, though it may grow in another, or be amorphous.", "method": "Plane-wave PAW DFT in our DFT code. rev-vdW-DF2 made the structures and vibrations, from starts that learned potentials proposed, and r²SCAN+rVV10, optB88-vdW and RPBE are single points on those structures. optB88-vdW is close kin to rev-vdW-DF2, so their agreement shows little, and RPBE has no dispersion, so it binds large fragments too weakly. A star marks what is adsorbed. Each fragment is alone in its cell on a clean face, where a film that grows is crowded and rough. Energies are electronic, with no zero-point energy unless they say so. The slab is W24Si60, with its lowest 48 atoms held, in a cell of 1.24 nm² by 25 Å, with a dipole correction. Its k-mesh is 2×2 shifted for structures and 3×3 for energies, which are extrapolated from a Gaussian smearing of 0.2 eV. Each energy had a search for lower electronic states. rev-vdW-DF2's also tested for a magnet, and the other methods have spin only where it found one. Wavenumbers are with the slab held still, so by the reduced mass the stretch of a bond to one of its atoms is too low, by up to about half where that atom is much the lighter. Reactants and products are each at their lowest found, and apart, from runs that aren't among those timed here. Free molecules and solids were relaxed in rev-vdW-DF2 too, in cells and meshes of their own, and each method has one cutoff for them and the slab. Atoms count as bonded within 1.22 times the sum of their covalent radii plus 0.1 Å, and hollows of different stacking aren't told apart.", "search": "The learned potential PET-MAD began 18 scans and 40 guesses with the bonds half made, and refined the lowest, which it also tried at 24 other places. Another learned potential climbed from 32 copies of the lowest tops. DFT tried 4 of the lowest paths, and a lower one may exist. Moves between sites and conformers are taken to be faster than the step. One calculator jumped between all these structures, which is the likely cause of any warning on its trajectory's energy.", "known_errors": ["Against 15 barriers of small molecules on Ru, Rh, Ir and NiAl, derived from measurements (three are those of functionals that match molecular beams, one of them RPBE), the mean absolute error was 0.41 eV (46% of the mean size) in rev-vdW-DF2, 0.50 (55%) in r²SCAN+rVV10, 0.35 (39%) in optB88-vdW and 0.16 (18%) in RPBE. On average rev-vdW-DF2 put the 7 from the gas 0.56 eV (77%) too low, the 5 splittings on the surface 0.29 eV (31%) too low and the 3 recombinations 0.28 eV (22%) too high. In rev-vdW-DF2, 29 differences between them of over 0.2 eV (0.87 on average) were 58% off, and 86% had the right sign. So rev-vdW-DF2 missed our pass mark (0.2 eV and 25%, with differences under 50% off and 85% right in sign). RPBE met it. Trends between faces are barely tested. No measured case had a halogen, a precursor or a large ligand, or was on Mo or a silicide.", "A random 162 steps were searched again on PET-MAD alone, about three times as hard and from another seed. In rev-vdW-DF2 its top was over 0.1 eV lower (about 14% of a typical barrier) in 24, and that much higher in 11. Only 10 of the lower ones were converged saddles that lead to the products, and those were at most 0.5 eV lower.", "As a test of the program alone, VASP made r²SCAN+rVV10 single points on the same structures for 1099 steps of smaller fragments without spin. Its barriers differed from our DFT code's by a mean 0.004 eV (0.6% of their mean size), and by at most 0.03."], "outcome": "The top is a saddle that was converged on DFT's forces, with a negative curvature along its mode. DFT relaxations from its two sides gave the structures before and after it. Those could stop at 0.05 eV/Å, so either may be a shelf and no true minimum.", "top_above_the_reactants_eV": {"rev-vdW-DF2": 1.58, "r²SCAN+rVV10": 1.67, "optB88-vdW": 1.57, "RPBE": 1.57, "range": "0.10 eV, 6% of their mean size (0.10 eV without RPBE)"}, "top_above_the_free_molecule_eV": {"rev-vdW-DF2": 0.87, "r²SCAN+rVV10": 0.8, "optB88-vdW": 0.85, "RPBE": 1.36, "range": "0.56 eV, 58% of their mean size (0.07 eV without RPBE)", "signs": "agree"}, "reaction_energy_eV": {"rev-vdW-DF2": -0.44, "r²SCAN+rVV10": -0.48, "optB88-vdW": -0.47, "RPBE": -0.51, "range": "0.07 eV, 15% of their mean size (0.04 eV without RPBE)", "signs": "agree"}, "rates": {"about": "By transition-state theory, at kT/h over the highest in free energy of the top and the two sides, with no tunnelling, diffusion or count of equivalent paths. Where two fragments meet, a constant is per site, and is to be multiplied by both coverages. The adsorbate's atoms vibrate harmonically on a rigid slab, with imaginary modes and those under 50 cm⁻¹ raised to that, which understates the entropy of what is loosely bound.", "°C": [200, 300, 400], "forward": {"rev-vdW-DF2_zero_point_change_to_the_top_eV": -0.2, "rev-vdW-DF2_prefactor_over_the_top_at_300_°C_per_s": "4.6e+12", "log10_rate_constant_per_s": {"rev-vdW-DF2": [-2.2, 0.5, 2.3], "r²SCAN+rVV10": [-3.1, -0.3, 1.7], "optB88-vdW": [-2.0, 0.6, 2.4], "RPBE": [-2.0, 0.6, 2.4], "range": [1.1, 0.9, 0.7], "range_without_RPBE": [1.1, 0.9, 0.7]}}, "backward": {"rev-vdW-DF2_zero_point_change_to_the_top_eV": -0.07, "rev-vdW-DF2_prefactor_over_the_top_at_300_°C_per_s": "1.3e+13", "log10_rate_constant_per_s": {"rev-vdW-DF2": [-7.7, -4.0, -1.4], "r²SCAN+rVV10": [-9.2, -5.2, -2.4], "optB88-vdW": [-7.9, -4.2, -1.6], "RPBE": [-8.3, -4.5, -1.8], "range": [1.5, 1.2, 1.0], "range_without_RPBE": [1.5, 1.2, 1.0]}}, "from_the_gas": {"about": "Of an ideal gas that is trapped at every collision, and then either leaves or takes this step, on 15 sites a nm².", "collisions_per_site_and_s_at_10_Pa": [14000.0, 13000.0, 12000.0], "log10_chance_per_collision": {"rev-vdW-DF2": [-11.4, -9.9, -8.8], "r²SCAN+rVV10": [-10.8, -9.4, -8.4], "optB88-vdW": [-11.3, -9.8, -8.7], "RPBE": [-16.7, -14.3, -12.5], "range": [5.9, 4.9, 4.1], "range_without_RPBE": [0.6, 0.5, 0.4]}}}, "in_rev-vdW-DF2": {"apart": {"CH3OH*": "O to 1 Si", "CH2OH*": "C to 1 Si", "H*": "H to 1 Si"}, "along_the_path": {"before": {"eV_against_the_top_on_the_structures_mesh": -1.32, "parting_C1–H4_Å": 1.1, "bonded": "no bond to the slab"}, "top": {"eV_against_the_top_on_the_structures_mesh": 0.0, "parting_C1–H4_Å": 2.26, "bonded": "H to 1 Si"}, "after": {"eV_against_the_top_on_the_structures_mesh": -1.25, "parting_C1–H4_Å": 3.19, "bonded": "C to 1 Si; H to 1 Si"}}, "at_the_top": {"bonds_to_the_slab_Å": {"H4–Si(s)": [1.53]}, "own_bonds_Å": {"C1–H2": 1.09, "C1–H3": 1.09, "C1–O5": 1.31, "O5–H6": 1.01}, "bader_charge_e": -0.35, "bader_charges_e": {"C1": 0.62, "H2": 0.08, "H3": 0.09, "H4": -0.6, "O5": -1.09, "H6": 0.54}, "work_function_eV": {"clean": 4.63, "with_it": 4.19}, "moment_of_the_cell_μB": 0.39, "largest_move_of_a_slab_atom_Å": 0.11, "wavenumbers_cm-1": "230i 70 94 122 171 222 429 589 741 802 1064 1238 1346 1455 1881 2962 3043 3183", "structure_Å": "C1 0.00 0.00 2.52; H2 -0.22 -1.01 2.18; H3 -0.54 0.47 3.34; H4 -1.73 1.14 1.61; O5 1.10 0.60 2.15; H6 1.55 0.09 1.41; Si(s) -1.75 1.20 0.09"}}, "notes": ["No barrier was sought between the gas and its adsorbed state."], "run_times": ["a search for a fragment's poses with the learned potential PET-MAD (90 atoms): 161 s on 16 vCPUs (AMD EPYC).", "a search for a step's saddles with the learned potential PET-MAD (90 atoms): 1,956 s on 16 vCPUs (AMD EPYC).", "rev-vdW-DF2 search for a saddle and its ends in our DFT code, with the learned potential PET-MAD choosing the steps, 2 runs (90 atoms): 803 to 1,364 s each on 16 vCPUs (AMD EPYC).", "rev-vdW-DF2 relaxation of a slab in our DFT code (84 atoms): 26 s on 16 vCPUs (AMD EPYC).", "rev-vdW-DF2 single point on a slab in our DFT code, with a search for lower electronic states, 3 runs (84 to 90 atoms): 16 to 424 s each on 16 vCPUs (AMD EPYC).", "r²SCAN+rVV10 single point on a slab in our DFT code, with a search for lower electronic states, 2 runs (84 to 90 atoms): 82 to 425 s each on 16 vCPUs (AMD EPYC).", "optB88-vdW single point on a slab in our DFT code, with a search for lower electronic states, 2 runs (84 to 90 atoms): 29 to 230 s each on 16 vCPUs (AMD EPYC).", "RPBE single point on a slab in our DFT code, with a search for lower electronic states, 2 runs (84 to 90 atoms): 19 to 195 s each on 16 vCPUs (AMD EPYC).", "searches for saddles and their ends with a learned potential, and not DFT (90 atoms): 28 s on one shared H100.", "rev-vdW-DF2 force constants of an adsorbate by finite differences in our DFT code (90 atoms): 648 s on 16 vCPUs (AMD EPYC)."]}